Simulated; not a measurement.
{"formula": "BiCuRuO5", "space_group": "C2/c", "property": "Bader charges", "method": {"name": "r²SCAN+U (U = 3 eV on Cu), with Bader's analysis of the density", "program": "our DFT code", "known_error": "In our tests on over 100 crystals, our DFT code's and VASP's mean charges of an element differed by 0.01 e in the median, and by about 0.3 e at most, in perchlorates, where our DFT code's match a calculation with all the electrons."}, "notes": ["Sites are numbered by element in the order of the structure's list, and are given only where an element's atoms differ by 0.05 e or more.", "A Bader charge is not an oxidation state: in a salt it's usually smaller, and in an alloy it also counts how the atoms share the space.", "Our own script averages the atoms' charges, and gives any maximum of the density on a bond between two like atoms of a non-metal or metalloid to those atoms.", "The values leave out spin–orbit coupling.", "The remaining notes are on the crystal's structure and ground state.", "r²SCAN+U puts Cu's and Ag's filled d levels too high, so such a compound's gap is typically 0.8 to 1.5 eV too narrow, and can close."], "caution": "The crystal's structure or ground state is in some doubt; see the notes after the results.", "values": {"mean_charges_e": {"Bi": 2.01, "Cu": 0.97, "Ru": 2.11, "O": -1.02}, "charges_of_unlike_sites_e": {"O1": -1.05, "O2": -0.9, "O3": -1.12}, "mean_basin_volumes_Å3": {"Bi": 19.0, "Cu": 12.3, "Ru": 10.1, "O": 12.9}}, "structure": {"cell": {"a": 6.931, "b": 9.397, "c": 7.292, "beta": 117.13}, "sites": [["Bi", "4e", 0, 0.0521, 0.25], ["Cu", "4e", 0, 0.4429, 0.25], ["Ru", "4c", 0.25, 0.25, 0], ["O", "4e", 0, 0.8223, 0.25], ["O", "8f", 0.0665, 0.2981, 0.0986], ["O", "8f", 0.2298, 0.0446, 0.081]], "relaxed_in": "r²SCAN+U (U = 3 eV on Cu)", "starting_structure": "a calculated one from the Alexandria database"}, "ground_state": {"method": "r²SCAN+U", "program": "our DFT code", "energy_above_hull_meV_per_atom": 123, "magnetic_order": "none"}, "notes_on_the_results": {"notes": ["The remaining notes are on the crystal's structure and ground state.", "Started from a learned potential's guess instead, DFT relaxes the crystal into another form, with space group Cm and 12.16 Å³ per atom, which is 99 meV per atom lower, and which the energy above the hull doesn't count."]}, "run_times": {"this_property": ["Our DFT code, r²SCAN+U single point with Bader charges (16 atoms, 175 k-points): 21 s on 16 vCPUs (AMD EPYC)."]}}